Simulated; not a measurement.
{"formula": "V2O3F", "space_group": "Amm2", "property": "Bader charges", "method": {"name": "r²SCAN+U (U = 1 eV on V), with Bader's analysis of the density", "program": "our DFT code", "known_error": "In our tests on over 100 crystals, our DFT code's and VASP's mean charges of an element differed by 0.01 e in the median, and by about 0.3 e at most, in perchlorates, where our DFT code's match a calculation with all the electrons."}, "notes": ["Sites are numbered by element in the order of the structure's list, and are given only where an element's atoms differ by 0.05 e or more.", "A Bader charge is not an oxidation state: in a salt it's usually smaller, and in an alloy it also counts how the atoms share the space.", "Our own script averages the atoms' charges, and gives any maximum of the density on a bond between two like atoms of a non-metal or metalloid to those atoms.", "The remaining notes are on the crystal's structure and ground state.", "In our tests on oxides, the gap in r²SCAN with a U missed measured ones by 0.5 eV on average, and was about as often too wide as too narrow.", "r²SCAN+U can choose the wrong magnetic order, or give one to a crystal that really has none."], "values": {"mean_charges_e": {"V": 2.12, "O": -1.15, "F": -0.77}, "charges_of_unlike_sites_e": {"V1": 2.18, "V2": 2.05, "V3": 2.05, "V4": 2.19, "V5": 2.05, "V6": 2.18, "O1": -1.12, "O2": -1.12, "O3": -1.13, "O4": -1.17, "O5": -1.17, "O6": -1.17}, "mean_basin_volumes_Å3": {"V": 7.5, "O": 12.2, "F": 11.7}}, "structure": {"cell": {"a": 14.87, "b": 6.286, "c": 6.759}, "sites": [["V", "2a", 0, 0, 0], ["V", "2b", 0.5, 0, 0.4555], ["V", "4c", 0.1004, 0, 0.4505], ["V", "4c", 0.1997, 0, 0.9047], ["V", "4c", 0.3004, 0, 0.4555], ["V", "4c", 0.3999, 0, 0.9079], ["O", "2a", 0, 0, 0.2557], ["O", "4c", 0.2008, 0, 0.647], ["O", "4c", 0.4002, 0, 0.648], ["O", "4e", 0.5, 0.194, 0.9498], ["O", "8f", 0.0998, 0.1937, 0.9515], ["O", "8f", 0.2996, 0.194, 0.9492], ["F", "2a", 0, 0, 0.6481], ["F", "4c", 0.1994, 0, 0.252], ["F", "4c", 0.3999, 0, 0.2508]], "relaxed_in": "r²SCAN+U (U = 1 eV on V)", "starting_structure": "a calculated one from the Materials Project"}, "ground_state": {"method": "r²SCAN+U", "program": "our DFT code", "energy_above_hull_meV_per_atom": 3, "magnetic_order": "ferromagnetic"}, "run_times": {"this_property": ["Our DFT code, r²SCAN+U single point with Bader charges (30 atoms, 128 k-points, spin-polarised): 66 s on 16 vCPUs (AMD EPYC)."]}}